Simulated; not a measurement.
{"formula": "KHoS2", "space_group": "R-3m", "property": "band gap", "method": {"name": "HSE06, without phonons or spin–orbit coupling", "program": "our DFT code", "known_error": "In our tests on six semiconductors with 4f electrons in the core, HSE06's gap was narrower than the measured one, mostly an edge of absorption, by 0.35 eV on average and by up to 0.6."}, "notes": ["Real 4f levels can lie within the gap, and absorb light below it.", "Coordinates of k are in the reciprocal axes of the conventional cell.", "The remaining notes are on the crystal's structure and ground state.", "Ho is calculated as trivalent, with its 4f electrons held in the core, so their moment and levels are left out. Its PAW file is pslibrary's, regenerated with an added f projector that was set by agreement with VASP."], "caution": "The crystal's structure or ground state is in some doubt; see the notes after the results.", "structure": {"cell": {"a": 3.996, "c": 21.785}, "sites": [["K", "3a", 0, 0, 0], ["Ho", "3b", 0, 0, 0.5], ["S", "6c", 0, 0, 0.2344]], "relaxed_in": "r²SCAN+rVV10", "starting_structure": "a measured one from the Crystallography Open Database"}, "values": {"band_gap_eV": 3.23, "gap_type": "indirect", "valence_top_at": "Γ", "conduction_bottom_at": "zone-boundary point k = (0, 0.5, 1)", "least_direct_gap_eV": 4.03, "least_direct_gap_at": "zone-boundary point k = (0, 0.5, 1)"}, "ground_state": {"method": "r²SCAN+rVV10", "program": "our DFT code", "energy_above_hull_meV_per_atom": 0, "band_gap_eV": 2.64, "magnetic_order_without_4f_moments": "none"}, "notes_on_the_results": {"notes": ["The remaining notes are on the crystal's structure and ground state.", "Learned potentials relaxed some other structures of this formula and put them higher, and DFT didn't calculate them, so one may still be lower."]}, "run_times": {"this_property": ["Our DFT code, HSE06 single point with band energies (4 atoms, 108 k-points, bands at 3 k-points): 19 s on 16 vCPUs (AMD EPYC)."]}}